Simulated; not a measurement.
{"formula": "K2Nd2US6", "space_group": "C2/m", "property": "refractive index and optical absorption", "method": {"name": "r²SCAN+rVV10 by independent particles, moved to HSE06's gap, without excitons, local fields, phonons or spin–orbit coupling", "program": "our DFT code", "known_error": "We have no test on magnets or with 4f electrons held in the core, and in our tests on 54 other crystals with direct gaps over 1.2 eV, it missed the refractive index measured below the gap by 3% on average."}, "notes": ["Spin–orbit coupling, which is left out, splits a partly filled f shell, and may change the gap and this spectrum markedly.", "The onsets share the error of HSE06's gap. We have no test on such magnets, and in our tests on four magnetic dioxides of actinides HSE06 missed the measured gap by 0.3 eV on average.", "The remaining notes are on the crystal's structure and ground state.", "Nd is calculated as trivalent, with its 4f electrons held in the core, so their moment and levels are left out. Its PAW file is pslibrary's, regenerated with an added f projector that was set by agreement with VASP.", "A partly filled 5f shell has several states in r²SCAN, and a calculation can end in one that is up to 0.1 eV per atom above the lowest, with another gap and another ranking of the magnetic orders.", "The ground state's moments on uranium are the spins alone, without the orbital moments that spin–orbit coupling brings. The real moments on uranium, and their order, may be quite different, or they may vanish.", "r²SCAN puts the filled 5f levels of uranium too high and the empty ones too low, so the real gap may be much wider than r²SCAN's.", "With spin–orbit coupling a gap in r²SCAN+rVV10 is usually too narrow, so it needn't be nearer the real one than the gap without.", "The ground state's values with spin–orbit coupling are our DFT code's without it, plus the changes that VASP finds in r²SCAN, since our DFT code can't add it with our PAW files that hold 4f electrons in the core.", "r²SCAN+rVV10 can choose the wrong magnetic order, or give one to a crystal that really has none."], "caution": "The crystal's structure or ground state is in some doubt; see the notes after the results.", "values": {"refractive_index_at_long_wavelengths": 2.07, "electronic_permittivity": 4.28, "refractive_index_at_589_nm": 2.14, "refractive_index_at_589_nm_by_polarisation": {"perpendicular to the ab plane": 2.01, "at 6° from a": 2.2, "at 6° from b": 2.21}, "birefringence_at_long_wavelengths": 0.166, "birefringence_at_589_nm": 0.201, "abbe_number": null, "onset_of_direct_absorption_at_1_per_μm_eV": 3.17, "onset_above_band_gap_eV": 0.52, "onset_of_direct_absorption_at_10_per_μm_eV": 4.47, "direct_absorption_at_589_nm_per_μm": 0, "efficiency_of_an_ideal_solar_cell_0.5_μm_thick_by_direct_absorption_percent": 3.6}, "structure": {"cell": {"a": 7.15, "b": 12.337, "c": 7.728, "beta": 108.18}, "sites": [["K", "4g", 0, 0.1698, 0], ["Nd", "4h", 0, 0.334, 0.5], ["U", "2c", 0, 0, 0.5], ["S", "4i", 0.2485, 0, 0.2981], ["S", "8j", 0.2276, 0.1623, 0.7026]], "relaxed_in": "r²SCAN+rVV10", "starting_structure": "a calculated one from the Alexandria database"}, "ground_state": {"method": "r²SCAN+rVV10", "program": "our DFT code", "energy_above_hull_meV_per_atom": 42, "magnetic_order_without_4f_moments": "antiferromagnetic"}, "notes_on_the_results": {"notes": ["Every transition is moved up by 1.82 eV, which makes the least direct gap 2.67 eV, as in HSE06. That is also its band gap, to within 0.02 eV.", "The transition across r²SCAN+rVV10's least direct gap is forbidden or nearly so: its Kane energy 2|p|²/m is under 0.01 eV. The first transition at that point whose mean Kane energy is 1 eV or more lies 2.51 eV higher.", "Direct absorption that is under 1 per μm, but can still matter in a thick piece, begins at the least direct gap of 2.67 eV.", "Some polarisation reaches 1 per μm at 3.15 eV, and at 3.41 eV all of them do, a spread of 0.26 eV. The first polarisation lies at 52° from b and the last at 18° from c, 65° apart. In between, the strongest absorption falls back to 0.26 per μm, at 3.30 eV.", "Up to 10 eV, the mean ε₂, smoothed by 0.1 eV, has peaks of 0.73 at 3.6 eV, 5.4 at 5.5 eV and 7.6 at 8.6 eV.", "The mean index rises by 0.0644 from 656 to 486 nm, for an Abbe number of 17.7, which doesn't count, since the crystal absorbs at or near those wavelengths.", "Sunlight (AM1.5G) offers 4.5 mA/cm² above the band gap of 2.65 eV, of which a film 500 nm thick on a mirror, with no reflection at its front, absorbs 1.7. With only the radiative loss of a perfect absorber with that gap, a film's efficiency would be 3.6%. That is as uncertain as the absorption near the edge.", "The shift exceeds the gap that it corrects, so the strength of the absorption near the edge is uncertain. Where that absorption is strong, the index is uncertain too, even at long wavelengths. In a magnet one shift for all transitions is crude, and those within an ion's own shell, which colour many such crystals, are missing. Its magnetic order, with its orbitals, has less symmetry than the given structure, and so adds to any difference between polarisations. Domains, or warmth, would average that part out. With uranium, spin–orbit coupling could lower the edge by anything from almost nothing to about 1.2 eV, and no value from this spectrum is corrected for that. If p, d or f levels of uranium form a band edge, spin–orbit coupling mixes them, which can brighten a weak or forbidden transition, though not one that parity forbids, and can shrink the spread between polarisations. The 4f electrons of Nd are held in the core, so every transition from or to them is missing, and the real crystal can absorb light below these onsets. r²SCAN+rVV10 misplaces the f levels of uranium, so the transitions from or to them are unreliable.", "The remaining notes are on the crystal's structure and ground state.", "In its magnetic order, a distortion strains the crystal by up to 0.2%, which is averaged out in the structure that is given.", "The ground state's band edges weren't searched for again with spin–orbit coupling, so its gap with that may be too wide."]}, "run_times": {"this_property": ["Our DFT code, HSE06 single point with band energies, with its SCF unconverged (22 atoms, 18 k-points, bands at 6 k-points, spin-polarised): 3.2 min on 32 vCPUs (Intel Xeon).", "Our DFT code, HSE06 single point with band energies, 2 runs (22 atoms, 18 k-points, bands at 6 k-points, spin-polarised): 36 to 56 min each on 32 vCPUs (Intel Xeon).", "Our DFT code, PBEsol+U single point, 2 runs (22 atoms, 4 k-points, spin-polarised): 12 s to 4.7 min each on 4 vCPUs (Intel Xeon).", "Our DFT code, PBEsol+U search for the lowest filling of the orbitals (22 atoms, 4 k-points, spin-polarised, light settings): 3.6 min on 4 vCPUs (Intel Xeon).", "Our DFT code, r²SCAN+rVV10 single point with independent-particle optics, with its SCF unconverged, 4 runs (22 atoms, 72 k-points, spin-polarised): from 6.9 min (158 empty bands) to 16 min (1 k-point for the optics, 79 empty bands) on 16 vCPUs (Intel Xeon), summing to 46 min.", "Our DFT code, r²SCAN+rVV10 single point with independent-particle optics, 2 runs (22 atoms, 72 k-points, spin-polarised): 12 min (1 k-point for the optics, 79 empty bands) and 31 min (158 empty bands, k·p interpolation between the k-points) on 32 vCPUs (Intel Xeon).", "Together these used 87 vCPU-hours."]}}